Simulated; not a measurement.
{"series": "Ions by the loss of OH from La(OH)ₙ, in the gas", "what_changes": "the number of OH ligands, n", "about": "These values are gathered from the members' own records, and the series may have further members that aren't given here. A pair of members is compared in the methods that have both. The methods disagree on it if two put it in opposite orders, each by more than any stated margin, and it's otherwise too close to tell if one is within that margin. Signs are counted likewise. A percentage is null where the mean size is within the margin. Agreement between methods doesn't show that they're right.", "quantities": [{"quantity": "the threshold at 0 K of dissociative attachment, with the electron on what is lost, in eV", "methods_and_checks": ["A threshold is the least energy that an electron has to bring for the parts at rest, with no barrier or resonance calculated, and a negative one means that the step gives out energy. Single points in PySCF, in a triple-zeta basis with diffuse functions (quadruple zeta for CCSD(T)), on ωB97X-D3(BJ) structures, with a shared spin–orbit shift and, unless the value is vertical, zero-point energy. A member may never have been made. Each ion has the lowest form that any start reached. Other isomers weren't searched for, and may lie lower. Thresholds of attachment aren't checked against measurements."], "members": [{"member": "e⁻ + La(OH) → La + OH⁻", "note": "In the reference determinant of CCSD(T), La is a mixture of spins (⟨S²⟩ is 1.19, against 0.75 for a pure doublet), which makes CCSD(T) and B2GP-PLYP-D3(BJ) less sure. One determinant may give only part of the spin–orbit lowering of the free La, so thresholds that produce it may be too high.", "ωB97M-V": 3.69, "PBE0-D3(BJ)": 3.63, "r²SCAN-D4": 3.58, "B2GP-PLYP-D3(BJ)": 3.67, "CCSD(T)": 3.66}, {"member": "e⁻ + La(OH)2 → La(OH) + OH⁻", "ωB97M-V": 3.42, "PBE0-D3(BJ)": 3.54, "r²SCAN-D4": 3.5, "B2GP-PLYP-D3(BJ)": 3.43, "CCSD(T)": 3.3}, {"member": "e⁻ + La(OH)3 → La(OH)2 + OH⁻", "ωB97M-V": 3.56, "PBE0-D3(BJ)": 3.41, "r²SCAN-D4": 3.41, "B2GP-PLYP-D3(BJ)": 3.41, "CCSD(T)": 3.43}], "agreement": {"margin": 0.05, "all methods": {"on_each_member's_sign": {"agree": 3, "disagree": 0}, "on_each_pair's_order": {"agree": 2, "disagree": 1}}, "PBE0-D3(BJ) against ωB97M-V": {"on_each_member's_sign": {"agree": 3, "disagree": 0}, "on_each_pair's_order": {"agree": 2, "disagree": 1}, "mean_difference": -0.03, "mean_absolute_difference_as_percent_of_the_mean_size": 3.1, "mean_absolute_difference_in_changes_between_members_as_percent_of_their_mean_size": 100.0}, "r²SCAN-D4 against ωB97M-V": {"on_each_member's_sign": {"agree": 3, "disagree": 0}, "on_each_pair's_order": {"agree": 2, "disagree": 1}, "mean_difference": -0.06, "mean_absolute_difference_as_percent_of_the_mean_size": 3.2, "mean_absolute_difference_in_changes_between_members_as_percent_of_their_mean_size": 85.2}, "B2GP-PLYP-D3(BJ) against ωB97M-V": {"on_each_member's_sign": {"agree": 3, "disagree": 0}, "on_each_pair's_order": {"agree": 2, "disagree": 0, "too_close_to_tell": 1}, "mean_difference": -0.0533, "mean_absolute_difference_as_percent_of_the_mean_size": 1.7, "mean_absolute_difference_in_changes_between_members_as_percent_of_their_mean_size": 59.3}, "CCSD(T) against ωB97M-V": {"on_each_member's_sign": {"agree": 3, "disagree": 0}, "on_each_pair's_order": {"agree": 3, "disagree": 0}, "mean_difference": -0.0933, "mean_absolute_difference_as_percent_of_the_mean_size": 2.6, "mean_absolute_difference_in_changes_between_members_as_percent_of_their_mean_size": 37.0}}}, {"quantity": "the threshold at 0 K of dissociative ionisation, in eV", "methods_and_checks": ["A threshold is the least energy that an electron has to bring for the parts at rest, with no barrier or resonance calculated, and a negative one means that the step gives out energy. Single points in PySCF, in a triple-zeta basis with diffuse functions (quadruple zeta for CCSD(T)), on ωB97X-D3(BJ) structures, with a shared spin–orbit shift and, unless the value is vertical, zero-point energy. A member may never have been made. Each ion has the lowest form that any start reached. Other isomers weren't searched for, and may lie lower. The check that follows covers only the members that are marked as within it. On 16 measured thresholds of dissociative ionisation (of halomethanes, three hydrides and three carbonyls), ωB97M-V is off by a mean of 0.25 eV (2.1%), which passes the limit of 3% that was set beforehand, as do its trends."], "members": [{"member": "e⁻ + La(OH) → La⁺ + OH + 2 e⁻", "note": "One determinant may give only part of the spin–orbit lowering of the free La⁺, so thresholds that produce it may be too high.", "ωB97M-V": 10.89, "PBE0-D3(BJ)": 10.71, "r²SCAN-D4": 10.73, "B2GP-PLYP-D3(BJ)": 10.99, "CCSD(T)": 11.11}, {"member": "e⁻ + La(OH)2 → La(OH)⁺ + OH + 2 e⁻", "ωB97M-V": 10.46, "PBE0-D3(BJ)": 10.44, "r²SCAN-D4": 10.45, "B2GP-PLYP-D3(BJ)": 10.62, "CCSD(T)": 10.62}, {"member": "e⁻ + La(OH)3 → La(OH)2⁺ + OH + 2 e⁻", "ωB97M-V": 10.13, "PBE0-D3(BJ)": 9.97, "r²SCAN-D4": 9.96, "B2GP-PLYP-D3(BJ)": 10.15, "CCSD(T)": 10.18}], "agreement": {"margin": 0.05, "all methods": {"on_each_member's_sign": {"agree": 3, "disagree": 0}, "on_each_pair's_order": {"agree": 3, "disagree": 0}}, "PBE0-D3(BJ) against ωB97M-V": {"on_each_member's_sign": {"agree": 3, "disagree": 0}, "on_each_pair's_order": {"agree": 3, "disagree": 0}, "mean_difference": -0.12, "mean_absolute_difference_as_percent_of_the_mean_size": 1.1, "mean_absolute_difference_in_changes_between_members_as_percent_of_their_mean_size": 21.1}, "r²SCAN-D4 against ωB97M-V": {"on_each_member's_sign": {"agree": 3, "disagree": 0}, "on_each_pair's_order": {"agree": 3, "disagree": 0}, "mean_difference": -0.113, "mean_absolute_difference_as_percent_of_the_mean_size": 1.1, "mean_absolute_difference_in_changes_between_members_as_percent_of_their_mean_size": 21.1}, "B2GP-PLYP-D3(BJ) against ωB97M-V": {"on_each_member's_sign": {"agree": 3, "disagree": 0}, "on_each_pair's_order": {"agree": 3, "disagree": 0}, "mean_difference": 0.0933, "mean_absolute_difference_as_percent_of_the_mean_size": 0.9, "mean_absolute_difference_in_changes_between_members_as_percent_of_their_mean_size": 18.4}, "CCSD(T) against ωB97M-V": {"on_each_member's_sign": {"agree": 3, "disagree": 0}, "on_each_pair's_order": {"agree": 3, "disagree": 0}, "mean_difference": 0.143, "mean_absolute_difference_as_percent_of_the_mean_size": 1.4, "mean_absolute_difference_in_changes_between_members_as_percent_of_their_mean_size": 22.4}}}, {"quantity": "the threshold at 0 K of dissociative attachment, with the electron on what remains, in eV", "methods_and_checks": ["A threshold is the least energy that an electron has to bring for the parts at rest, with no barrier or resonance calculated, and a negative one means that the step gives out energy. Single points in PySCF, in a triple-zeta basis with diffuse functions (quadruple zeta for CCSD(T)), on ωB97X-D3(BJ) structures, with a shared spin–orbit shift and, unless the value is vertical, zero-point energy. A member may never have been made. Each ion has the lowest form that any start reached. Other isomers weren't searched for, and may lie lower. Thresholds of attachment aren't checked against measurements."], "members": [{"member": "e⁻ + La(OH) → La⁻ + OH", "note": "One determinant may give only part of the spin–orbit lowering of the free La⁻, so thresholds that produce it may be too high.", "ωB97M-V": 5.18, "PBE0-D3(BJ)": 4.8, "r²SCAN-D4": 4.78, "B2GP-PLYP-D3(BJ)": 5.11, "CCSD(T)": 5.04}, {"member": "e⁻ + La(OH)2 → La(OH)⁻ + OH", "note": "In the reference determinant of B2GP-PLYP-D3(BJ), La(OH)⁻ is a mixture of spins (⟨S²⟩ is 0.93, against 0.75 for a pure doublet), which makes B2GP-PLYP-D3(BJ) less sure.", "ωB97M-V": 4.79, "PBE0-D3(BJ)": 4.63, "r²SCAN-D4": 4.63, "B2GP-PLYP-D3(BJ)": 4.82, "CCSD(T)": 4.62}, {"member": "e⁻ + La(OH)3 → La(OH)2⁻ + OH", "ωB97M-V": 4.69, "PBE0-D3(BJ)": 4.49, "r²SCAN-D4": 4.63, "B2GP-PLYP-D3(BJ)": 4.57, "CCSD(T)": 4.45}], "agreement": {"margin": 0.05, "all methods": {"on_each_member's_sign": {"agree": 3, "disagree": 0}, "on_each_pair's_order": {"agree": 2, "disagree": 0, "too_close_to_tell": 1}}, "PBE0-D3(BJ) against ωB97M-V": {"on_each_member's_sign": {"agree": 3, "disagree": 0}, "on_each_pair's_order": {"agree": 3, "disagree": 0}, "mean_difference": -0.247, "mean_absolute_difference_as_percent_of_the_mean_size": 5.0, "mean_absolute_difference_in_changes_between_members_as_percent_of_their_mean_size": 44.9}, "r²SCAN-D4 against ωB97M-V": {"on_each_member's_sign": {"agree": 3, "disagree": 0}, "on_each_pair's_order": {"agree": 2, "disagree": 0, "too_close_to_tell": 1}, "mean_difference": -0.207, "mean_absolute_difference_as_percent_of_the_mean_size": 4.2, "mean_absolute_difference_in_changes_between_members_as_percent_of_their_mean_size": 69.4}, "B2GP-PLYP-D3(BJ) against ωB97M-V": {"on_each_member's_sign": {"agree": 3, "disagree": 0}, "on_each_pair's_order": {"agree": 3, "disagree": 0}, "mean_difference": -0.0533, "mean_absolute_difference_as_percent_of_the_mean_size": 1.5, "mean_absolute_difference_in_changes_between_members_as_percent_of_their_mean_size": 30.6}, "CCSD(T) against ωB97M-V": {"on_each_member's_sign": {"agree": 3, "disagree": 0}, "on_each_pair's_order": {"agree": 3, "disagree": 0}, "mean_difference": -0.183, "mean_absolute_difference_as_percent_of_the_mean_size": 3.8, "mean_absolute_difference_in_changes_between_members_as_percent_of_their_mean_size": 20.4}}}]}